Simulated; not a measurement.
{"formula": "Sm3FeO6", "space_group": "Cmc2_1", "property": "magnetic ordering temperature, exchange couplings and magnons", "method": {"name": "r²SCAN+U (U = 2.5 eV on Fe) fit to collinear orders' energies, with a classical Monte Carlo", "program": "Our DFT code and UppASD 6.0.2", "known_error": "On oxides and fluorides with a U it was mostly too low, and came within a quarter of the measured ordering temperature for 7 of 9 in our first test but only 1 of 11 in a second, where it gave 0.1 to 2 times the measured one, and it was far too high for a ferromagnetic iodide."}, "notes": ["The couplings are from the energies of collinear orders, with the relaxed crystal held. 16 runs were made, in cells of up to 40 atoms. The k-meshes have 16 to 36 points.", "The Curie–Weiss temperature is much rougher than an ordering temperature, and can have the wrong sign where couplings compete.", "A coupling's neighbours are the number of such pairs that an atom of its first site has, on average.", "With the same couplings, quantum spins S would have mean-field and Curie–Weiss temperatures (S + 1)/S times as large as these classical ones.", "With a U the couplings and magnons may still be too strong. Classical spins order too low, which can hide that in the temperature.", "The remaining notes are on the crystal's structure and ground state.", "Sm is calculated as trivalent, with its 4f electrons held in the core, so their moment and levels are left out. Its PAW file is pslibrary's, regenerated with an added f projector that was set by agreement with VASP.", "Sm's empty 4f level may really lie below the conduction band, and narrow the gap.", "In our tests on oxides, the gap in r²SCAN with a U missed measured ones by 0.5 eV on average, and was about as often too wide as too narrow.", "r²SCAN+U can choose the wrong magnetic order, or give one to a crystal that really has none."], "values": {"curie_temperature_without_4f_moments_K": 13, "mean_field_temperature_without_4f_moments_K": 19, "curie_weiss_temperature_without_4f_moments_K": 19, "model_keeps_the_order": true, "magnon_bandwidth_meV": 3.5, "spin_wave_stiffness_meV_Å2": 7.7, "exchange_stiffness_pJ_per_m": 0.11, "mean_spins_with_what_they_induce_μB": {"Fe": 5.0}, "chief_couplings": [{"pair": "Fe–Fe", "distance_Å": 5.17, "neighbours": 2, "J_meV": 1.3}, {"pair": "Fe–Fe", "distance_Å": 5.48, "neighbours": 4, "J_meV": 0.45}, {"pair": "Fe–Fe", "distance_Å": 5.56, "neighbours": 2, "J_meV": 0.29}, {"pair": "Fe–Fe", "distance_Å": 7.27, "neighbours": 4, "J_meV": 0.0}, {"pair": "Fe–Fe", "distance_Å": 7.54, "neighbours": 2, "J_meV": -0.01}, {"pair": "Fe–Fe", "distance_Å": 9.07, "neighbours": 2, "J_meV": -0.01}, {"pair": "Fe–Fe", "distance_Å": 9.15, "neighbours": 4, "J_meV": 0.0}]}, "structure": {"cell": {"a": 9.068, "b": 11.37, "c": 5.557}, "sites": [["Sm", "4a", 0, 0.1033, 0], ["Sm", "8b", 0.1926, 0.3943, 0.0454], ["Fe", "4a", 0, 0.308, 0.5762], ["O", "4a", 0, 0.2837, 0.2403], ["O", "4a", 0, 0.46, 0.7211], ["O", "8b", 0.156, 0.2382, 0.7513], ["O", "8b", 0.1601, 0.0143, 0.2735]], "relaxed_in": "r²SCAN+U (U = 2.5 eV on Fe)", "starting_structure": "a calculated one from the Materials Project"}, "ground_state": {"method": "r²SCAN+U", "program": "our DFT code", "energy_above_hull_meV_per_atom": 9, "magnetic_order_without_4f_moments": "ferromagnetic"}, "notes_on_the_results": {"notes": ["They are fitted to E = −Σ J e·e over pairs of unit vectors, so a positive J favours parallel spins. There are 7 couplings, out to 9.2 Å, which take in those of longer bonds. The fit misses the energies by 0.00 meV per spin, where those energies span 4.4 meV per spin. The 4f spins of Sm are left out, since those electrons are held in the core. So these results are for the other spins alone. In the real crystal the 4f spins couple to those, which can change the order, its temperature and its magnons, most where the other spins' own couplings are weak.", "All of one atom's couplings add up to: Fe +4.92 meV.", "In the model this order is stable against every small turn, so no spiral, canting or other order lies lower.", "The magnons are from linear spin-wave theory without anisotropy. Their stiffness is the geometric mean of three principal values that run from 6.4 to 10 meV Å²."]}, "run_times": {"this_property": ["Our DFT code, r²SCAN+U single point, 2 runs (20 atoms, 36 k-points, spin-polarised): 45 to 47 s each on 4 vCPUs (AMD EPYC).", "Our DFT code, r²SCAN+U single point, 14 runs (40 atoms, spin-polarised): from 18 s (18 k-points) to 39 s (3×3×3 k-mesh) on 16 vCPUs (AMD EPYC), summing to 6.7 min.", "UppASD, classical Heisenberg Monte Carlo temperature scan with the model's ground state and spin waves (2 spins and 20 couplings per cell, supercells of some thousands of spins): 14 s on 16 vCPUs (Intel Xeon).", "Together these used 2.0 vCPU-hours."]}}